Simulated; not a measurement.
{"formula": "CsCd2Zn2As3", "space_group": "P4mm", "property": "refractive index and optical absorption", "method": {"name": "r²SCAN+rVV10 by independent particles, moved to HSE06's gap, without excitons, local fields, phonons or spin–orbit coupling", "program": "dft", "known_error": "In our tests on 54 crystals with direct gaps over 1.2 eV, it missed the refractive index measured below the gap by 3% on average, while Abbe numbers were about a quarter too high, and absorption near the edge was often only half the measured."}, "caution": "Some of these results are doubtful; see the notes after them.", "values": {"refractive_index_at_long_wavelengths": 3.29, "electronic_permittivity": 10.8, "refractive_index_at_589_nm": 3.89, "refractive_index_at_589_nm_by_polarisation": {"across c": 3.94, "along c": 3.78}, "birefringence_at_long_wavelengths": 0.141, "birefringence_at_589_nm": 0.162, "abbe_number": null, "onset_of_direct_absorption_at_1_per_μm_eV": 1.39, "onset_above_band_gap_eV": 0.85, "onset_of_direct_absorption_at_10_per_μm_eV": 2.17, "direct_absorption_at_589_nm_per_μm": 9.5, "efficiency_of_an_ideal_solar_cell_0.5_μm_thick_by_direct_absorption_percent": 10.5}, "structure": {"cell": {"a": 4.334, "c": 10.647}, "sites": [["Cs", "1a", 0, 0, 0], ["Cd", "2c", 0.5, 0, 0.3514], ["Zn", "2c", 0.5, 0, 0.6688], ["As", "1a", 0, 0, 0.5263], ["As", "1b", 0.5, 0.5, 0.2044], ["As", "1b", 0.5, 0.5, 0.7899]], "relaxed_in": "r²SCAN+rVV10", "starting_structure": "a calculated one from the Open Quantum Materials Database"}, "ground_state": {"method": "r²SCAN+rVV10", "program": "dft", "energy_above_hull_meV_per_atom": 21, "magnetic_order": "none"}, "notes_on_the_results": {"notes": ["Every transition is moved up by 0.39 eV, which makes the least direct gap 0.54 eV, as in HSE06. That is also its band gap.", "The transition across r²SCAN+rVV10's least direct gap, at Γ, is weak: its Kane energy 2|p|²/m is 0.01 eV, as a mean over polarisations (0.02 across c and 0.00 along c). That is summed over the 2 transitions within about 0.03 eV of the lowest. The first transition at that point whose mean Kane energy is 1 eV or more lies 0.83 eV higher.", "Direct absorption that is under 1 per μm, but can still matter in a thick piece, begins at the least direct gap of 0.54 eV.", "Some polarisation reaches 1 per μm at 1.37 eV, and at 1.53 eV all of them do, a spread of 0.16 eV. By axis, it is first reached at 1.37 eV across c and 1.53 eV along c.", "Up to 8 eV, the mean ε₂, smoothed by 0.1 eV, has peaks of 17 at 3.9 eV and 17 at 4.6 eV.", "Light of 589 nm lies above the direct gap, so the index there is the real part of a complex one, which we haven't tested and which can change fast with the wavelength. The mean index rises by 0.1859 from 656 to 486 nm, for an Abbe number of 15.5, which doesn't count, since the crystal absorbs at or near those wavelengths.", "Sunlight (AM1.5G) offers 65.2 mA/cm² above the band gap of 0.54 eV, of which a film 500 nm thick on a mirror, with no reflection at its front, absorbs 42.2. With only the radiative loss of a perfect absorber with that gap, a film's efficiency would be 10.5%. That is as uncertain as the absorption near the edge.", "The shift exceeds the gap that it corrects, so the strength of the absorption near the edge is uncertain.", "Spin–orbit coupling, which is left out, narrows the least direct gap by 0.11 eV, and may move the onsets by as much.", "The onsets share the error of HSE06's gap. In our tests on 27 semiconductors to which it gave under 1 eV, HSE06 missed the measured gap by 0.2 eV on average.", "The remaining notes are on the crystal's structure and ground state.", "In r²SCAN+rVV10, a gap as narrow as this crystal's is often half the real one, or less."]}, "run_times": {"this_property": ["HSE06 single point with band energies, 6 runs (8 atoms, 72 k-points): from 27 s (bands at 1 k-point) to 62 s (bands at 6 k-points) on 16 vCPUs (Intel Xeon), summing to 4.0 min.", "r²SCAN+rVV10 single point with independent-particle optics (8 atoms, 192 k-points, 48-point k-mesh for the optics, 96 bands, k·p interpolation between the k-points): 83 s on 4 vCPUs (Intel Xeon).", "r²SCAN+rVV10 single point with independent-particle optics (8 atoms, 192 k-points, 1 k-point for the optics, 11 empty bands): 44 s on 4 vCPUs (Intel Xeon).", "Together these used 73 vCPU-minutes."]}}